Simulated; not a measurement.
{"material": "amorphous Hf₀.₉Al₀.₁O₁.₁₉N₀.₅₁ on 4H-SiC", "family": "amorphous insulators on GaN and silicon carbide", "design": {"channel": "4H-SiC", "host": "Hf", "guest": "Al", "share": 0.1, "nitrogen": 0.3}, "what": "one periodic stack of amorphous Hf₀.₉Al₀.₁O₁.₁₉N₀.₅₁ and 4H-SiC(0001), with two interfaces", "formula": "Al4Hf33C120H24N22O51Si120", "method": "Quenched from the melt with the learned potential PET-MAD, and partly relaxed in r²SCAN with the channel's inner planes held. The barriers use this stack's line-up, HSE06 edges for the channel, and dielectric-dependent PBE0 edges for the vibrating glass. The channel is two mirrored halves, whose backs are capped with hydrogen and face each other across a gap.", "check_against_measurements": {"summary": "Barriers for holes were compared with 18 photoemission values from three groups, mostly of simple oxides on GaN. A change of insulator within one group's values was 0.63 eV off, against 1.03 eV for predicting no change, but among the metal oxides alone it was hardly better than predicting no change. Barriers for electrons failed the same check (1.6 eV off, no better than no change), and oxynitrides, the interface's own dipole and the other properties are unchecked.", "properties": {"barrier for holes": {"bar": "missed, with an error in a change of 0.63 eV, where 0.5 was allowed and predicting no change gives 1.03", "least_change_taken_as_resolved": "0.65 eV"}}, "failed": {"barrier for electrons": "an error in a change of 1.63 eV, against a bar of 0.50 and 1.60 for predicting no change"}}, "known_limit": "Against 12 measured cases on GaN and SiC, ten of this method's conduction edges were within about 0.8 eV, as often high as low. MgO's was about 3 eV too low, and that of an oxide of Al and Ti 1.5 eV too high. So a change in the barrier for electrons between insulators was no better than predicting none.", "caveats": ["By our own rule, a cell is partly crystallised if its cations' strongest Bragg peak is over half a perfect crystal's. Glassy ones have 0.15 to 0.4 of it, and some lie between.", "The hybrid's gaps of these glasses can miss those of real films by about 2 eV either way. Silica's is 9.9 eV against a measured 8.9 (Afanas'ev and Stesmans, 2000), and MgO's barriers on GaN are 2.3 eV for holes and 0.1 for electrons, against a measured 1.2 and 2.8 (Supardan and colleagues, 2019)."], "against_photoemission": "This very pair wasn't compared. In the check's HfO₂ on 4H-SiC, the insulator's conduction edge over the channel's valence edge is 0.23 eV above one group's measured value, and the barrier for holes is 0.57 eV above one group's measured value. Nitrogen moves the valence edge, and this design may miss by another amount.", "quench_ps": 13.8, "partly_crystallised": false, "strongest_bragg_peak_of_the_cations": 0.486, "barriers_ev": {"electrons": -0.148, "holes": 1.391}, "r2scan_gap_at_one_k_point_ev": 2.466, "largest_force_left_ev_angstrom": 0.083, "structure_from_learned_potential": {"lattice_angstrom": [[9.228, 5.328, 0.0], [-9.228, 5.328, 0.0], [0.0, 0.0, 43.688]], "sites_fractional": [["Si", 0.9998, 0.5013, 0.6282], ["Si", 0.1677, 0.8362, 0.6265], ["Si", 0.9981, 0.0014, 0.6285], ["Si", 0.1705, 0.3372, 0.6273], ["Si", 0.3324, 0.6672, 0.627], ["Si", 0.3313, 0.1663, 0.6262], ["Si", 0.4981, 0.4998, 0.6283], ["Si", 0.6677, 0.835, 0.6274], ["Si", 0.5008, 0.0007, 0.6269], ["Si", 0.6646, 0.3328, 0.6283], ["Si", 0.8322, 0.665, 0.6281], ["Si", 0.8368, 0.1696, 0.627], ["C", 0.1663, 0.6673, 0.6129], ["C", 0.3342, 0.0009, 0.6123], ["C", 0.1645, 0.1677, 0.6132], ["C", 0.3345, 0.5021, 0.6127], ["C", 0.5001, 0.8326, 0.6133], ["C", 0.4996, 0.3347, 0.6128], ["C", 0.6666, 0.6671, 0.6137], ["C", 0.8321, 0.001, 0.6128], ["C", 0.6685, 0.168, 0.6134], ["C", 0.8332, 0.5, 0.6134], ["C", 0.9985, 0.8337, 0.6139], ["C", 0.0025, 0.3362, 0.6133], ["Si", 0.1664, 0.6664, 0.5697], ["Si", 0.3336, 0.0002, 0.5694], ["Si", 0.166, 0.1669, 0.5699], ["Si", 0.3336, 0.5002, 0.5696], ["Si", 0.5, 0.833, 0.5698], ["Si", 0.5002, 0.3339, 0.5699], ["Si", 0.6666, 0.6666, 0.5701], ["Si", 0.8329, 0.0001, 0.5697], ["Si", 0.667, 0.1671, 0.5699], ["Si", 0.8333, 0.5001, 0.5701], ["Si", 0.9993, 0.8332, 0.5701], ["Si", 0.0005, 0.3339, 0.5698], ["C", 0.1667, 0.5, 0.5554], ["C", 0.3333, 0.8333, 0.5554], ["C", 0.1667, 1.0, 0.5554], ["C", 0.3333, 0.3333, 0.5554], ["C", 0.5, 0.6667, 0.5554], ["C", 0.5, 0.1667, 0.5554], ["C", 0.6667, 0.5, 0.5554], ["C", 0.8333, 0.8333, 0.5554], ["C", 0.6667, 1.0, 0.5554], ["C", 0.8333, 0.3333, 0.5554], ["C", 0.0, 0.6667, 0.5554], ["C", 0.0, 0.1667, 0.5554], ["Si", 0.1667, 0.5, 0.512], ["Si", 0.3333, 0.8333, 0.512], ["Si", 0.1667, 1.0, 0.512], ["Si", 0.3333, 0.3333, 0.512], ["Si", 0.5, 0.6667, 0.512], ["Si", 0.5, 0.1667, 0.512], ["Si", 0.6667, 0.5, 0.512], ["Si", 0.8333, 0.8333, 0.512], ["Si", 0.6667, 1.0, 0.512], ["Si", 0.8333, 0.3333, 0.512], ["Si", 0.0, 0.6667, 0.512], ["Si", 0.0, 0.1667, 0.512], ["C", 0.1667, 0.6667, 0.4976], ["C", 0.3333, 0.0, 0.4976], ["C", 0.1667, 0.1667, 0.4976], ["C", 0.3333, 0.5, 0.4976], ["C", 0.5, 0.8333, 0.4976], ["C", 0.5, 0.3333, 0.4976], ["C", 0.6667, 0.6667, 0.4976], ["C", 0.8333, 0.0, 0.4976], ["C", 0.6667, 0.1667, 0.4976], ["C", 0.8333, 0.5, 0.4976], ["C", 0.0, 0.8333, 0.4976], ["C", 0.0, 0.3333, 0.4976], ["Si", 0.1667, 0.6667, 0.4544], ["Si", 0.3333, 0.0, 0.4544], ["Si", 0.1667, 0.1667, 0.4544], ["Si", 0.3333, 0.5, 0.4544], ["Si", 0.5, 0.8333, 0.4544], ["Si", 0.5, 0.3333, 0.4544], ["Si", 0.6667, 0.6667, 0.4544], ["Si", 0.8333, 0.0, 0.4544], ["Si", 0.6667, 0.1667, 0.4544], ["Si", 0.8333, 0.5, 0.4544], ["Si", 0.0, 0.8333, 0.4544], ["Si", 0.0, 0.3333, 0.4544], ["C", 1.0, 0.5, 0.4401], ["C", 0.1667, 0.8333, 0.4401], ["C", 0.0, 0.0, 0.4401], ["C", 0.1667, 0.3333, 0.4401], ["C", 0.3333, 0.6667, 0.4401], ["C", 0.3333, 0.1667, 0.4401], ["C", 0.5, 0.5, 0.4401], ["C", 0.6667, 0.8333, 0.4401], ["C", 0.5, 1.0, 0.4401], ["C", 0.6667, 0.3333, 0.4401], ["C", 0.8333, 0.6667, 0.4401], ["C", 0.8333, 0.1667, 0.4401], ["Si", 1.0, 0.5, 0.3967], ["Si", 0.1667, 0.8333, 0.3967], ["Si", 0.0, 0.0, 0.3967], ["Si", 0.1667, 0.3333, 0.3967], ["Si", 0.3333, 0.6667, 0.3967], ["Si", 0.3333, 0.1667, 0.3967], ["Si", 0.5, 0.5, 0.3967], ["Si", 0.6667, 0.8333, 0.3967], ["Si", 0.5, 1.0, 0.3967], ["Si", 0.6667, 0.3333, 0.3967], ["Si", 0.8333, 0.6667, 0.3967], ["Si", 0.8333, 0.1667, 0.3967], ["C", 0.1667, 0.6667, 0.3823], ["C", 0.3333, 0.0, 0.3823], ["C", 0.1667, 0.1667, 0.3823], ["C", 0.3333, 0.5, 0.3823], ["C", 0.5, 0.8333, 0.3823], ["C", 0.5, 0.3333, 0.3823], ["C", 0.6667, 0.6667, 0.3823], ["C", 0.8333, 0.0, 0.3823], ["C", 0.6667, 0.1667, 0.3823], ["C", 0.8333, 0.5, 0.3823], ["C", 0.0, 0.8333, 0.3823], ["C", 0.0, 0.3333, 0.3823], ["H", 0.1667, 0.6667, 0.3578], ["H", 0.3333, 0.0, 0.3578], ["H", 0.1667, 0.1667, 0.3578], ["H", 0.3333, 0.5, 0.3578], ["H", 0.5, 0.8333, 0.3578], ["H", 0.5, 0.3333, 0.3578], ["H", 0.6667, 0.6667, 0.3578], ["H", 0.8333, 0.0, 0.3578], ["H", 0.6667, 0.1667, 0.3578], ["H", 0.8333, 0.5, 0.3578], ["H", 0.0, 0.8333, 0.3578], ["H", 0.0, 0.3333, 0.3578], ["Si", 0.9975, 0.4987, 0.9998], ["Si", 0.166, 0.8326, 0.9987], ["Si", 0.9977, 0.0015, 0.9997], ["Si", 0.1615, 0.3311, 0.9985], ["Si", 0.3311, 0.6643, 0.9981], ["Si", 0.3328, 0.166, 0.9988], ["Si", 0.4999, 0.5005, 0.9991], ["Si", 0.6673, 0.8344, 0.0006], ["Si", 0.498, 0.9984, 0.9994], ["Si", 0.6651, 0.3314, 0.9991], ["Si", 0.8343, 0.6678, 0.0006], ["Si", 0.8317, 0.1657, 0.0026], ["C", 0.166, 0.6661, 0.0135], ["C", 0.3326, 0.9996, 0.0137], ["C", 0.1656, 0.1668, 0.0135], ["C", 0.3312, 0.4984, 0.013], ["C", 0.4977, 0.8318, 0.0134], ["C", 0.4989, 0.333, 0.0136], ["C", 0.6659, 0.6665, 0.0143], ["C", 0.8327, 0.9984, 0.0152], ["C", 0.6628, 0.1648, 0.0143], ["C", 0.8316, 0.4987, 0.0141], ["C", 0.0007, 0.8353, 0.0136], ["C", 0.9996, 0.334, 0.0148], ["Si", 0.1668, 0.6667, 0.0571], ["Si", 0.3333, 0.0, 0.0572], ["Si", 0.1667, 0.1669, 0.0572], ["Si", 0.3328, 0.4996, 0.0569], ["Si", 0.4991, 0.8329, 0.0573], ["Si", 0.4997, 0.3333, 0.0572], ["Si", 0.6663, 0.6664, 0.0576], ["Si", 0.8335, 0.9994, 0.0581], ["Si", 0.6653, 0.1663, 0.0577], ["Si", 0.8329, 0.4996, 0.0575], ["Si", 0.0004, 0.834, 0.0573], ["Si", 0.0007, 0.334, 0.0578], ["C", 0.1667, 0.5, 0.0719], ["C", 0.3333, 0.8333, 0.0719], ["C", 0.1667, 1.0, 0.0719], ["C", 0.3333, 0.3333, 0.0719], ["C", 0.5, 0.6667, 0.0719], ["C", 0.5, 0.1667, 0.0719], ["C", 0.6667, 0.5, 0.0719], ["C", 0.8333, 0.8333, 0.0719], ["C", 0.6667, 1.0, 0.0719], ["C", 0.8333, 0.3333, 0.0719], ["C", 0.0, 0.6667, 0.0719], ["C", 0.0, 0.1667, 0.0719], ["Si", 0.1667, 0.5, 0.1153], ["Si", 0.3333, 0.8333, 0.1153], ["Si", 0.1667, 1.0, 0.1153], ["Si", 0.3333, 0.3333, 0.1153], ["Si", 0.5, 0.6667, 0.1153], ["Si", 0.5, 0.1667, 0.1153], ["Si", 0.6667, 0.5, 0.1153], ["Si", 0.8333, 0.8333, 0.1153], ["Si", 0.6667, 1.0, 0.1153], ["Si", 0.8333, 0.3333, 0.1153], ["Si", 0.0, 0.6667, 0.1153], ["Si", 0.0, 0.1667, 0.1153], ["C", 0.1667, 0.6667, 0.1297], ["C", 0.3333, 0.0, 0.1297], ["C", 0.1667, 0.1667, 0.1297], ["C", 0.3333, 0.5, 0.1297], ["C", 0.5, 0.8333, 0.1297], ["C", 0.5, 0.3333, 0.1297], ["C", 0.6667, 0.6667, 0.1297], ["C", 0.8333, 0.0, 0.1297], ["C", 0.6667, 0.1667, 0.1297], ["C", 0.8333, 0.5, 0.1297], ["C", 0.0, 0.8333, 0.1297], ["C", 0.0, 0.3333, 0.1297], ["Si", 0.1667, 0.6667, 0.1729], ["Si", 0.3333, 0.0, 0.1729], ["Si", 0.1667, 0.1667, 0.1729], ["Si", 0.3333, 0.5, 0.1729], ["Si", 0.5, 0.8333, 0.1729], ["Si", 0.5, 0.3333, 0.1729], ["Si", 0.6667, 0.6667, 0.1729], ["Si", 0.8333, 0.0, 0.1729], ["Si", 0.6667, 0.1667, 0.1729], ["Si", 0.8333, 0.5, 0.1729], ["Si", 0.0, 0.8333, 0.1729], ["Si", 0.0, 0.3333, 0.1729], ["C", 1.0, 0.5, 0.1872], ["C", 0.1667, 0.8333, 0.1872], ["C", 0.0, 0.0, 0.1872], ["C", 0.1667, 0.3333, 0.1872], ["C", 0.3333, 0.6667, 0.1872], ["C", 0.3333, 0.1667, 0.1872], ["C", 0.5, 0.5, 0.1872], ["C", 0.6667, 0.8333, 0.1872], ["C", 0.5, 1.0, 0.1872], ["C", 0.6667, 0.3333, 0.1872], ["C", 0.8333, 0.6667, 0.1872], ["C", 0.8333, 0.1667, 0.1872], ["Si", 1.0, 0.5, 0.2305], ["Si", 0.1667, 0.8333, 0.2305], ["Si", 0.0, 0.0, 0.2305], ["Si", 0.1667, 0.3333, 0.2305], ["Si", 0.3333, 0.6667, 0.2305], ["Si", 0.3333, 0.1667, 0.2305], ["Si", 0.5, 0.5, 0.2305], ["Si", 0.6667, 0.8333, 0.2305], ["Si", 0.5, 1.0, 0.2305], ["Si", 0.6667, 0.3333, 0.2305], ["Si", 0.8333, 0.6667, 0.2305], ["Si", 0.8333, 0.1667, 0.2305], ["C", 0.1667, 0.6667, 0.245], ["C", 0.3333, 0.0, 0.245], ["C", 0.1667, 0.1667, 0.245], ["C", 0.3333, 0.5, 0.245], ["C", 0.5, 0.8333, 0.245], ["C", 0.5, 0.3333, 0.245], ["C", 0.6667, 0.6667, 0.245], ["C", 0.8333, 0.0, 0.245], ["C", 0.6667, 0.1667, 0.245], ["C", 0.8333, 0.5, 0.245], ["C", 0.0, 0.8333, 0.245], ["C", 0.0, 0.3333, 0.245], ["H", 0.1667, 0.6667, 0.2695], ["H", 0.3333, 0.0, 0.2695], ["H", 0.1667, 0.1667, 0.2695], ["H", 0.3333, 0.5, 0.2695], ["H", 0.5, 0.8333, 0.2695], ["H", 0.5, 0.3333, 0.2695], ["H", 0.6667, 0.6667, 0.2695], ["H", 0.8333, 0.0, 0.2695], ["H", 0.6667, 0.1667, 0.2695], ["H", 0.8333, 0.5, 0.2695], ["H", 0.0, 0.8333, 0.2695], ["H", 0.0, 0.3333, 0.2695], ["Hf", 0.8371, 0.0077, 0.6956], ["Hf", 0.8602, 0.114, 0.813], ["N", 0.1761, 0.6615, 0.8997], ["N", 0.6599, 0.3282, 0.9595], ["O", 0.4902, 0.1382, 0.8287], ["O", 0.677, 0.838, 0.6661], ["Hf", 0.3797, 0.4785, 0.8174], ["N", 0.0025, 0.3239, 0.8994], ["O", 0.3419, 0.0109, 0.9074], ["N", 0.1727, 0.1571, 0.9004], ["Al", 0.9831, 0.6352, 0.7618], ["O", 0.1716, 0.8329, 0.6638], ["N", 0.4882, 0.5036, 0.6679], ["Hf", 0.6582, 0.3163, 0.8047], ["O", 0.3416, 0.8239, 0.8372], ["O", 0.5001, 0.3505, 0.9074], ["O", 0.8171, 0.6507, 0.6665], ["N", 0.6976, 0.0353, 0.7242], ["O", 0.9839, 0.7896, 0.7823], ["Hf", 0.3203, 0.6605, 0.7551], ["Hf", 0.8151, 0.4735, 0.6959], ["O", 0.4923, 0.3117, 0.7803], ["Hf", 0.1683, 0.8269, 0.8141], ["Hf", 0.5106, 0.4764, 0.7518], ["Hf", 0.7942, 0.6573, 0.8102], ["O", 0.8597, 0.1778, 0.6651], ["O", 0.857, 0.9591, 0.7886], ["Hf", 0.5112, 0.9652, 0.8073], ["O", 0.1951, 0.508, 0.7151], ["N", 0.1725, 0.8385, 0.9594], ["O", 0.4745, 0.6198, 0.7218], ["O", 0.6804, 0.1519, 0.7829], ["O", 0.9834, 0.0026, 0.665], ["Hf", 0.5598, 0.4962, 0.8718], ["O", 0.471, 0.7917, 0.7822], ["N", 0.9734, 0.2884, 0.7806], ["O", 0.5923, 0.5956, 0.7924], ["O", 0.6678, 0.8367, 0.9628], ["Al", 0.8123, 0.1946, 0.7492], ["O", 0.3157, 0.4849, 0.9016], ["O", 0.4915, 0.9931, 0.9602], ["O", 0.2979, 0.458, 0.7722], ["N", 0.3293, 0.1638, 0.9588], ["O", 0.332, 0.8005, 0.7222], ["Hf", 0.1337, 0.4855, 0.9331], ["Hf", 0.9996, 0.662, 0.8825], ["O", 0.3476, 0.3141, 0.7279], ["Hf", 0.5321, 0.697, 0.9343], ["O", 0.9981, 0.011, 0.9608], ["Hf", 0.6944, 0.51, 0.9375], ["Hf", 0.3187, 0.8245, 0.9322], ["O", 0.7261, 0.1428, 0.9148], ["O", 0.8534, 0.976, 0.9003], ["O", 0.5818, 0.2078, 0.882], ["Hf", 0.3245, 0.1162, 0.7549], ["Hf", 0.0258, 0.4745, 0.8107], ["O", 0.4939, 0.6264, 0.8503], ["Hf", 0.4748, 0.2942, 0.6919], ["Al", 0.3407, 0.5219, 0.6877], ["N", 0.1447, 0.6427, 0.7795], ["Hf", 0.3344, 0.6757, 0.8673], ["N", 0.6602, 0.3334, 0.6671], ["Hf", 0.5491, 0.1626, 0.9298], ["Hf", 0.9207, 0.1381, 0.9297], ["O", 0.6528, 0.6407, 0.906], ["Hf", 0.9802, 0.9626, 0.8705], ["Hf", 0.1608, 0.6901, 0.6922], ["O", 0.1812, 0.9769, 0.8457], ["O", 0.47, 0.796, 0.9021], ["O", 0.6771, 0.4747, 0.8384], ["N", 0.6597, 0.5012, 0.7203], ["N", 0.5063, 0.5067, 0.9587], ["O", 0.818, 0.4842, 0.8982], ["O", 0.3274, 0.1651, 0.6631], ["N", 0.0011, 0.1698, 0.7257], ["N", 0.3652, 0.3291, 0.849], ["Hf", 0.5078, 0.9932, 0.7082], ["O", 0.3289, 0.9674, 0.7845], ["O", 0.158, 0.1496, 0.7747], ["Hf", 0.6643, 0.6656, 0.6941], ["O", 0.6718, 0.996, 0.8336], ["O", 0.1505, 0.9624, 0.7347], ["N", 0.3331, 0.6638, 0.9575], ["O", 0.5043, 0.9941, 0.6637], ["Hf", 0.9847, 0.9646, 0.7533], ["Hf", 0.3721, 0.1403, 0.8649], ["N", 0.4745, 0.1487, 0.7225], ["N", 0.0202, 0.642, 0.8377], ["O", 0.3227, 0.6594, 0.6655], ["O", 0.0284, 0.8442, 0.9007], ["O", 0.1839, 0.361, 0.6656], ["N", 0.8308, 0.4984, 0.7858], ["O", 0.8533, 0.7809, 0.8477], ["O", 0.862, 0.3433, 0.7224], ["O", 0.8336, 0.6659, 0.963], ["O", 0.8253, 0.8405, 0.721], ["Al", 0.1256, 0.2845, 0.7597], ["O", 0.0096, 0.1427, 0.8453], ["Hf", 0.7989, 0.2917, 0.8815], ["Hf", 0.3262, 0.3267, 0.9353], ["Hf", 0.1501, 0.9919, 0.9354], ["N", 0.1528, 0.3285, 0.9581], ["N", 0.2037, 0.4822, 0.8372], ["O", 0.8314, 0.1584, 0.9662], ["O", 0.0003, 0.496, 0.9621], ["Hf", 0.1625, 0.3116, 0.8719], ["Hf", 0.0166, 0.3335, 0.6948], ["N", 0.0001, 0.5024, 0.6683], ["O", 0.9958, 0.6464, 0.7218], ["O", 0.8365, 0.3061, 0.8354]]}, "structure_after_r2scan": {"lattice_angstrom": [[9.228, 5.328, 0.0], [-9.228, 5.328, 0.0], [0.0, 0.0, 43.688]], "sites_fractional": [["Si", 0.0001, 0.5003, 0.6283], ["Si", 0.1683, 0.8355, 0.6266], ["Si", 0.9991, 0.0002, 0.6284], ["Si", 0.1709, 0.3362, 0.6269], ["Si", 0.333, 0.6669, 0.6268], ["Si", 0.3312, 0.1648, 0.6261], ["Si", 0.498, 0.4983, 0.6282], ["Si", 0.6681, 0.8339, 0.6276], ["Si", 0.5017, 1.0, 0.6268], ["Si", 0.6647, 0.331, 0.6284], ["Si", 0.8324, 0.6637, 0.6281], ["Si", 0.8376, 0.1681, 0.6271], ["C", 0.1667, 0.6668, 0.613], ["C", 0.3347, 0.0, 0.6124], ["C", 0.1652, 0.1669, 0.6131], ["C", 0.3347, 0.5016, 0.6126], ["C", 0.5008, 0.8321, 0.6133], ["C", 0.4995, 0.3332, 0.6129], ["C", 0.6669, 0.6662, 0.6139], ["C", 0.8327, 0.9999, 0.613], ["C", 0.6694, 0.167, 0.6134], ["C", 0.8333, 0.4989, 0.6136], ["C", 0.9991, 0.8326, 0.614], ["C", 0.0028, 0.3352, 0.6133], ["Si", 0.1663, 0.6662, 0.5697], ["Si", 0.3336, 0.9999, 0.5695], ["Si", 0.166, 0.1667, 0.5698], ["Si", 0.3337, 0.5001, 0.5695], ["Si", 0.5002, 0.8328, 0.5698], ["Si", 0.5002, 0.3337, 0.5699], ["Si", 0.6667, 0.6664, 0.5701], ["Si", 0.8329, 0.9998, 0.5698], ["Si", 0.6673, 0.1669, 0.57], ["Si", 0.8333, 0.4998, 0.5701], ["Si", 0.9994, 0.8329, 0.5702], ["Si", 0.0005, 0.3338, 0.5698], ["C", 0.1667, 0.5, 0.5554], ["C", 0.3333, 0.8333, 0.5554], ["C", 0.1667, 1.0, 0.5554], ["C", 0.3333, 0.3333, 0.5554], ["C", 0.5, 0.6667, 0.5554], ["C", 0.5, 0.1667, 0.5554], ["C", 0.6667, 0.5, 0.5554], ["C", 0.8333, 0.8333, 0.5554], ["C", 0.6667, 1.0, 0.5554], ["C", 0.8333, 0.3333, 0.5554], ["C", 0.0, 0.6667, 0.5554], ["C", 0.0, 0.1667, 0.5554], ["Si", 0.1667, 0.5, 0.512], ["Si", 0.3333, 0.8333, 0.512], ["Si", 0.1667, 1.0, 0.512], ["Si", 0.3333, 0.3333, 0.512], ["Si", 0.5, 0.6667, 0.512], ["Si", 0.5, 0.1667, 0.512], ["Si", 0.6667, 0.5, 0.512], ["Si", 0.8333, 0.8333, 0.512], ["Si", 0.6667, 1.0, 0.512], ["Si", 0.8333, 0.3333, 0.512], ["Si", 0.0, 0.6667, 0.512], ["Si", 0.0, 0.1667, 0.512], ["C", 0.1667, 0.6667, 0.4976], ["C", 0.3333, 0.0, 0.4976], ["C", 0.1667, 0.1667, 0.4976], ["C", 0.3333, 0.5, 0.4976], ["C", 0.5, 0.8333, 0.4976], ["C", 0.5, 0.3333, 0.4976], ["C", 0.6667, 0.6667, 0.4976], ["C", 0.8333, 0.0, 0.4976], ["C", 0.6667, 0.1667, 0.4976], ["C", 0.8333, 0.5, 0.4976], ["C", 0.0, 0.8333, 0.4976], ["C", 0.0, 0.3333, 0.4976], ["Si", 0.1667, 0.6667, 0.4544], ["Si", 0.3333, 0.0, 0.4544], ["Si", 0.1667, 0.1667, 0.4544], ["Si", 0.3333, 0.5, 0.4544], ["Si", 0.5, 0.8333, 0.4544], ["Si", 0.5, 0.3333, 0.4544], ["Si", 0.6667, 0.6667, 0.4544], ["Si", 0.8333, 0.0, 0.4544], ["Si", 0.6667, 0.1667, 0.4544], ["Si", 0.8333, 0.5, 0.4544], ["Si", 0.0, 0.8333, 0.4544], ["Si", 0.0, 0.3333, 0.4544], ["C", 1.0, 0.5, 0.4401], ["C", 0.1667, 0.8333, 0.4401], ["C", 0.0, 0.0, 0.4401], ["C", 0.1667, 0.3333, 0.4401], ["C", 0.3333, 0.6667, 0.4401], ["C", 0.3333, 0.1667, 0.4401], ["C", 0.5, 0.5, 0.4401], ["C", 0.6667, 0.8333, 0.4401], ["C", 0.5, 1.0, 0.4401], ["C", 0.6667, 0.3333, 0.4401], ["C", 0.8333, 0.6667, 0.4401], ["C", 0.8333, 0.1667, 0.4401], ["Si", 1.0, 0.5, 0.3967], ["Si", 0.1667, 0.8333, 0.3967], ["Si", 0.0, 0.0, 0.3967], ["Si", 0.1667, 0.3333, 0.3967], ["Si", 0.3333, 0.6667, 0.3967], ["Si", 0.3333, 0.1667, 0.3967], ["Si", 0.5, 0.5, 0.3967], ["Si", 0.6667, 0.8333, 0.3967], ["Si", 0.5, 1.0, 0.3967], ["Si", 0.6667, 0.3333, 0.3967], ["Si", 0.8333, 0.6667, 0.3967], ["Si", 0.8333, 0.1667, 0.3967], ["C", 0.1667, 0.6667, 0.3823], ["C", 0.3333, 0.0, 0.3823], ["C", 0.1667, 0.1667, 0.3823], ["C", 0.3333, 0.5, 0.3823], ["C", 0.5, 0.8333, 0.3823], ["C", 0.5, 0.3333, 0.3823], ["C", 0.6667, 0.6667, 0.3823], ["C", 0.8333, 0.0, 0.3823], ["C", 0.6667, 0.1667, 0.3823], ["C", 0.8333, 0.5, 0.3823], ["C", 0.0, 0.8333, 0.3823], ["C", 0.0, 0.3333, 0.3823], ["H", 0.1667, 0.6667, 0.3578], ["H", 0.3333, 0.0, 0.3578], ["H", 0.1667, 0.1667, 0.3578], ["H", 0.3333, 0.5, 0.3578], ["H", 0.5, 0.8333, 0.3578], ["H", 0.5, 0.3333, 0.3578], ["H", 0.6667, 0.6667, 0.3578], ["H", 0.8333, 0.0, 0.3578], ["H", 0.6667, 0.1667, 0.3578], ["H", 0.8333, 0.5, 0.3578], ["H", 0.0, 0.8333, 0.3578], ["H", 0.0, 0.3333, 0.3578], ["Si", 0.998, 0.4988, 0.0002], ["Si", 0.1668, 0.8324, 0.999], ["Si", 0.9976, 0.0013, 0.0003], ["Si", 0.1618, 0.3313, 0.9989], ["Si", 0.3317, 0.6645, 0.9981], ["Si", 0.3327, 0.1657, 0.9991], ["Si", 0.5002, 0.5008, 0.9994], ["Si", 0.6674, 0.8345, 0.0007], ["Si", 0.4987, 0.9991, 0.9994], ["Si", 0.6657, 0.3318, 0.9994], ["Si", 0.8347, 0.6682, 0.0012], ["Si", 0.8321, 0.1659, 0.0024], ["C", 0.1663, 0.6658, 0.0136], ["C", 0.3334, 0.9996, 0.0139], ["C", 0.1656, 0.1665, 0.0138], ["C", 0.3316, 0.4987, 0.0132], ["C", 0.4983, 0.8324, 0.0134], ["C", 0.4992, 0.3332, 0.0138], ["C", 0.6666, 0.6672, 0.0145], ["C", 0.8325, 0.9987, 0.0153], ["C", 0.6638, 0.165, 0.0143], ["C", 0.8324, 0.4993, 0.0143], ["C", 0.0011, 0.8354, 0.0139], ["C", 0.9991, 0.3338, 0.015], ["Si", 0.1669, 0.6666, 0.0571], ["Si", 0.3334, 1.0, 0.0572], ["Si", 0.1666, 0.1669, 0.0572], ["Si", 0.3327, 0.4996, 0.057], ["Si", 0.4991, 0.833, 0.0572], ["Si", 0.4996, 0.3332, 0.0572], ["Si", 0.6663, 0.6664, 0.0576], ["Si", 0.8333, 0.9993, 0.0581], ["Si", 0.6654, 0.1662, 0.0576], ["Si", 0.833, 0.4994, 0.0575], ["Si", 0.0005, 0.834, 0.0574], ["Si", 0.0005, 0.3338, 0.0578], ["C", 0.1667, 0.5, 0.0719], ["C", 0.3333, 0.8333, 0.0719], ["C", 0.1667, 1.0, 0.0719], ["C", 0.3333, 0.3333, 0.0719], ["C", 0.5, 0.6667, 0.0719], ["C", 0.5, 0.1667, 0.0719], ["C", 0.6667, 0.5, 0.0719], ["C", 0.8333, 0.8333, 0.0719], ["C", 0.6667, 1.0, 0.0719], ["C", 0.8333, 0.3333, 0.0719], ["C", 0.0, 0.6667, 0.0719], ["C", 0.0, 0.1667, 0.0719], ["Si", 0.1667, 0.5, 0.1153], ["Si", 0.3333, 0.8333, 0.1153], ["Si", 0.1667, 1.0, 0.1153], ["Si", 0.3333, 0.3333, 0.1153], ["Si", 0.5, 0.6667, 0.1153], ["Si", 0.5, 0.1667, 0.1153], ["Si", 0.6667, 0.5, 0.1153], ["Si", 0.8333, 0.8333, 0.1153], ["Si", 0.6667, 1.0, 0.1153], ["Si", 0.8333, 0.3333, 0.1153], ["Si", 0.0, 0.6667, 0.1153], ["Si", 0.0, 0.1667, 0.1153], ["C", 0.1667, 0.6667, 0.1297], ["C", 0.3333, 0.0, 0.1297], ["C", 0.1667, 0.1667, 0.1297], ["C", 0.3333, 0.5, 0.1297], ["C", 0.5, 0.8333, 0.1297], ["C", 0.5, 0.3333, 0.1297], ["C", 0.6667, 0.6667, 0.1297], ["C", 0.8333, 0.0, 0.1297], ["C", 0.6667, 0.1667, 0.1297], ["C", 0.8333, 0.5, 0.1297], ["C", 0.0, 0.8333, 0.1297], ["C", 0.0, 0.3333, 0.1297], ["Si", 0.1667, 0.6667, 0.1729], ["Si", 0.3333, 0.0, 0.1729], ["Si", 0.1667, 0.1667, 0.1729], ["Si", 0.3333, 0.5, 0.1729], ["Si", 0.5, 0.8333, 0.1729], ["Si", 0.5, 0.3333, 0.1729], ["Si", 0.6667, 0.6667, 0.1729], ["Si", 0.8333, 0.0, 0.1729], ["Si", 0.6667, 0.1667, 0.1729], ["Si", 0.8333, 0.5, 0.1729], ["Si", 0.0, 0.8333, 0.1729], ["Si", 0.0, 0.3333, 0.1729], ["C", 1.0, 0.5, 0.1872], ["C", 0.1667, 0.8333, 0.1872], ["C", 0.0, 0.0, 0.1872], ["C", 0.1667, 0.3333, 0.1872], ["C", 0.3333, 0.6667, 0.1872], ["C", 0.3333, 0.1667, 0.1872], ["C", 0.5, 0.5, 0.1872], ["C", 0.6667, 0.8333, 0.1872], ["C", 0.5, 1.0, 0.1872], ["C", 0.6667, 0.3333, 0.1872], ["C", 0.8333, 0.6667, 0.1872], ["C", 0.8333, 0.1667, 0.1872], ["Si", 1.0, 0.5, 0.2305], ["Si", 0.1667, 0.8333, 0.2305], ["Si", 0.0, 0.0, 0.2305], ["Si", 0.1667, 0.3333, 0.2305], ["Si", 0.3333, 0.6667, 0.2305], ["Si", 0.3333, 0.1667, 0.2305], ["Si", 0.5, 0.5, 0.2305], ["Si", 0.6667, 0.8333, 0.2305], ["Si", 0.5, 1.0, 0.2305], ["Si", 0.6667, 0.3333, 0.2305], ["Si", 0.8333, 0.6667, 0.2305], ["Si", 0.8333, 0.1667, 0.2305], ["C", 0.1667, 0.6667, 0.245], ["C", 0.3333, 0.0, 0.245], ["C", 0.1667, 0.1667, 0.245], ["C", 0.3333, 0.5, 0.245], ["C", 0.5, 0.8333, 0.245], ["C", 0.5, 0.3333, 0.245], ["C", 0.6667, 0.6667, 0.245], ["C", 0.8333, 0.0, 0.245], ["C", 0.6667, 0.1667, 0.245], ["C", 0.8333, 0.5, 0.245], ["C", 0.0, 0.8333, 0.245], ["C", 0.0, 0.3333, 0.245], ["H", 0.1667, 0.6667, 0.2695], ["H", 0.3333, 0.0, 0.2695], ["H", 0.1667, 0.1667, 0.2695], ["H", 0.3333, 0.5, 0.2695], ["H", 0.5, 0.8333, 0.2695], ["H", 0.5, 0.3333, 0.2695], ["H", 0.6667, 0.6667, 0.2695], ["H", 0.8333, 0.0, 0.2695], ["H", 0.6667, 0.1667, 0.2695], ["H", 0.8333, 0.5, 0.2695], ["H", 0.0, 0.8333, 0.2695], ["H", 0.0, 0.3333, 0.2695], ["Hf", 0.8406, 0.0036, 0.6954], ["Hf", 0.8591, 0.104, 0.8127], ["N", 0.1764, 0.66, 0.8996], ["N", 0.6605, 0.329, 0.9599], ["O", 0.4917, 0.1266, 0.8286], ["O", 0.6772, 0.8348, 0.6663], ["Hf", 0.3816, 0.4692, 0.8178], ["N", 0.0026, 0.3212, 0.8996], ["O", 0.3442, 0.0107, 0.9073], ["N", 0.1659, 0.1526, 0.9018], ["Al", 0.9835, 0.6264, 0.7617], ["O", 0.1727, 0.832, 0.664], ["N", 0.4884, 0.5002, 0.668], ["Hf", 0.6593, 0.3067, 0.8046], ["O", 0.3447, 0.816, 0.8368], ["O", 0.5025, 0.3473, 0.9095], ["O", 0.8166, 0.6473, 0.6666], ["N", 0.6993, 0.0314, 0.724], ["O", 0.9858, 0.7812, 0.7826], ["Hf", 0.3207, 0.6518, 0.7547], ["Hf", 0.8158, 0.4686, 0.6959], ["O", 0.4922, 0.3031, 0.7809], ["Hf", 0.171, 0.8188, 0.8136], ["Hf", 0.5121, 0.4693, 0.7519], ["Hf", 0.7963, 0.6487, 0.8103], ["O", 0.8626, 0.1756, 0.6653], ["O", 0.8611, 0.9475, 0.79], ["Hf", 0.5134, 0.9545, 0.8066], ["O", 0.1982, 0.5046, 0.7147], ["N", 0.1755, 0.8385, 0.9596], ["O", 0.4755, 0.6125, 0.722], ["O", 0.6834, 0.1423, 0.7831], ["O", 0.9855, 0.0004, 0.665], ["Hf", 0.5626, 0.4856, 0.8721], ["O", 0.4712, 0.7788, 0.7823], ["N", 0.9736, 0.2791, 0.7808], ["O", 0.5963, 0.5884, 0.7926], ["O", 0.6672, 0.8351, 0.9629], ["Al", 0.8174, 0.1896, 0.7487], ["O", 0.3119, 0.4792, 0.9024], ["O", 0.4925, 0.9961, 0.9602], ["O", 0.297, 0.4484, 0.7723], ["N", 0.3287, 0.1628, 0.9592], ["O", 0.3351, 0.7953, 0.7224], ["Hf", 0.1332, 0.4842, 0.9333], ["Hf", 0.0005, 0.6631, 0.8816], ["O", 0.3513, 0.3049, 0.7284], ["Hf", 0.5333, 0.6962, 0.9342], ["O", 0.9973, 0.0081, 0.9615], ["Hf", 0.6975, 0.5116, 0.9379], ["Hf", 0.3195, 0.8243, 0.9318], ["O", 0.7257, 0.1444, 0.9146], ["O", 0.8484, 0.9676, 0.9011], ["O", 0.5846, 0.2135, 0.8812], ["Hf", 0.3266, 0.1091, 0.7547], ["Hf", 0.0284, 0.4655, 0.8105], ["O", 0.4949, 0.6149, 0.8509], ["Hf", 0.4738, 0.2871, 0.6916], ["Al", 0.3419, 0.5208, 0.6869], ["N", 0.1457, 0.6342, 0.7795], ["Hf", 0.3333, 0.668, 0.8675], ["N", 0.6606, 0.3302, 0.6674], ["Hf", 0.548, 0.1658, 0.9298], ["Hf", 0.9193, 0.1343, 0.9296], ["O", 0.65, 0.6339, 0.906], ["Hf", 0.9733, 0.9531, 0.8711], ["Hf", 0.1625, 0.6902, 0.6921], ["O", 0.1793, 0.9655, 0.8457], ["O", 0.469, 0.7918, 0.9019], ["O", 0.6786, 0.465, 0.838], ["N", 0.6618, 0.4974, 0.7204], ["N", 0.5071, 0.5073, 0.9591], ["O", 0.8208, 0.4862, 0.8983], ["O", 0.3258, 0.1617, 0.6631], ["N", 0.0019, 0.1666, 0.7255], ["N", 0.3672, 0.3204, 0.85], ["Hf", 0.5095, 0.9872, 0.7078], ["O", 0.332, 0.96, 0.7843], ["O", 0.1578, 0.1405, 0.7745], ["Hf", 0.6648, 0.6609, 0.6942], ["O", 0.6719, 0.9828, 0.8334], ["O", 0.1515, 0.9526, 0.7352], ["N", 0.3353, 0.6652, 0.9575], ["O", 0.5057, 0.994, 0.6636], ["Hf", 0.9859, 0.9551, 0.7534], ["Hf", 0.3724, 0.1289, 0.8638], ["N", 0.4765, 0.1424, 0.7225], ["N", 0.0255, 0.6336, 0.8377], ["O", 0.3245, 0.6591, 0.6653], ["O", 0.0306, 0.8439, 0.9014], ["O", 0.1852, 0.3598, 0.6652], ["N", 0.8318, 0.4911, 0.7861], ["O", 0.8559, 0.7626, 0.8499], ["O", 0.8646, 0.3406, 0.7227], ["O", 0.8339, 0.666, 0.9636], ["O", 0.8263, 0.8366, 0.7211], ["Al", 0.1259, 0.2759, 0.7597], ["O", 0.0065, 0.1337, 0.8459], ["Hf", 0.8005, 0.293, 0.8815], ["Hf", 0.3268, 0.3269, 0.9359], ["Hf", 0.1474, 0.9892, 0.9361], ["N", 0.155, 0.3303, 0.9587], ["N", 0.2061, 0.4742, 0.8374], ["O", 0.8335, 0.1593, 0.966], ["O", 0.0022, 0.4966, 0.9624], ["Hf", 0.1595, 0.3042, 0.8722], ["Hf", 0.0196, 0.3313, 0.6947], ["N", 0.0018, 0.5009, 0.6686], ["O", 0.9979, 0.6419, 0.722], ["O", 0.8367, 0.2976, 0.8355]]}, "definitions": "The barrier for holes is the channel's valence edge less the insulator's, and that for electrons is the insulator's conduction edge less the channel's. By our own rule, the glass's valence edge passes over one filled level for every 20 anions, which in oxides usually puts it 0.2 to 0.7 eV under the highest, and with nitrogen can put it further. Its conduction edge passes over up to as many empty levels that are spread over fewer than ten atoms.", "run_times": ["r²SCAN and HSE06 on the channel's crystal (8 atoms): 8 s on 16 vCPUs (Intel Xeon).", "melt, quench and vibrations of the glass with PET-MAD, 6 runs (105 atoms): 884 to 3,028 s each on 4 vCPUs (AMD EPYC, Intel Xeon).", "r²SCAN relaxation of the glass in the DFT code, 6 runs (105 atoms): 165 to 512 s each on 16 vCPUs (AMD EPYC, Intel Xeon).", "levels of the glass in the DFT code, once with HSE06 and twice with dielectric-dependent PBE0, 6 runs (105 atoms): 536 to 952 s each on 16 vCPUs (AMD EPYC, Intel Xeon).", "melt and quench of the insulator on the channel with PET-MAD, 10 runs (278 atoms): 1,070 to 1,965 s each on 16 vCPUs (AMD EPYC, Intel Xeon).", "r²SCAN relaxation of the stack in the DFT code, 10 runs (374 atoms): 221 to 804 s each on 16 vCPUs (AMD EPYC, Intel Xeon)."]}